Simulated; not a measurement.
{"formula": "BaGdZn3GaO7", "space_group": "P6_3mc", "property": "lattice thermal conductivity", "of": {"temperature_K": 300}, "method": {"name": "harmonic phonons by finite displacements in r²SCAN", "program": "Our DFT code for the forces and phonopy 4.13 for the interpolation, with our own scripts for the force constants and sums", "known_error": "In our tests of r²SCAN, 11 of 136 crystals with a measured structure had an imaginary mode, and in 7 crystals whose lowest mode was at 20i to 73i cm⁻¹, VASP's lay within 9 cm⁻¹ of it."}, "notes": ["The remaining notes are on the crystal's structure and ground state.", "The gap in r²SCAN is typically 20 to 30% too narrow, by our tests.", "r²SCAN can choose the wrong magnetic order, or give one to a crystal that really has none."], "caution": "Some of these results are doubtful; see the notes after them.", "structure": {"cell": {"a": 6.367, "c": 10.38}, "sites": [["Ba", "2b", "1/3", "2/3", 0], ["Gd", "2b", "1/3", "2/3", 0.3469], ["Zn", "6c", 0.1701, 0.8299, 0.6614], ["Ga", "2a", 0, 0, 0.4113], ["O", "2a", 0, 0, 0.2311], ["O", "6c", 0.1573, 0.8427, 0.4704], ["O", "6c", 0.4935, 0.5065, 0.2089]], "relaxed_in": "r²SCAN", "starting_structure": "a calculated one from the Open Quantum Materials Database"}, "values": {"conductivity_W_per_m_K": null}, "ground_state": {"method": "r²SCAN", "program": "our DFT code", "energy_above_hull_meV_per_atom": 0, "magnetic_order": "ferromagnetic", "kind_of_order_is_decided_in_this_method": false}, "notes_on_the_results": {"notes": ["No conductivity was calculated, since the Boltzmann equation needs every phonon to be real.", "There are imaginary modes at 4 of the 4 wavevectors that were calculated. The lowest calculated mode is 80i cm⁻¹ at M. It has 93% of its kinetic energy on O. O moves furthest. So the crystal would distort at 0 K, unless zero-point motion prevents it. Heat can make such a structure stable, which harmonic phonons can't show.", "The remaining notes are on the crystal's structure and ground state.", "The magnetic order is undecided, since the lowest states are too close to rank with confidence.", "The gap depends on the order: in r²SCAN and on the same k-points, another state, with opposed spins and no net moment, has a gap that is 0.06 eV wider."]}, "run_times": {"this_property": ["Our DFT code, r²SCAN single point, 77 runs (spin-polarised): from 33 s (26 atoms, 144 k-points) to 3.8 min (52 atoms, 72 k-points) on 16 vCPUs (AMD EPYC), summing to 3.0 h.", "Our DFT code, PBEsol single point, 2 runs (26 atoms, spin-polarised): 28 s (48 k-points) and 64 s (144 k-points) on 4 vCPUs (AMD EPYC).", "Our DFT code, PBEsol relaxation (26 atoms, 48 k-points, spin-polarised, 6 steps): 16 s on 16 vCPUs (AMD EPYC).", "Our DFT code, PBEsol single point with band energies, 2 runs (26 atoms, 144 k-points, spin-polarised): 21 s (bands at 3 k-points) and 37 s (bands at 39 k-points) on 16 vCPUs (AMD EPYC).", "Our DFT code, PBEsol DFPT permittivity and Born charges with their ground state (26 atoms, 75 k-points, further k-points of its own for the field's response, spin-polarised): 78 s on 16 vCPUs (AMD EPYC).", "phonopy, phonon spectrum and thermal properties from given force constants (26 atoms): 7 s on 4 vCPUs (AMD EPYC).", "phonopy, phonon density of states from given force constants (26 atoms): 4 s on 4 vCPUs (AMD EPYC).", "Together these used 50 vCPU-hours."]}}